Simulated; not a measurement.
{"material": "amorphous Pr₀.₈Al₀.₂O₁.₅ on 4H-SiC", "family": "amorphous insulators on GaN and silicon carbide", "design": {"channel": "4H-SiC", "host": "Pr", "guest": "Al", "share": 0.2, "nitrogen": 0}, "what": "one periodic stack of amorphous Pr₀.₈Al₀.₂O₁.₅ and 4H-SiC(0001), with two interfaces", "formula": "Al7Pr29C120H24O66Si120", "method": "Quenched from the melt with the learned potential PET-MAD, and partly relaxed in r²SCAN (our DFT code) with the channel's inner planes held. The barriers use this stack's line-up, HSE06 edges for the channel, and dielectric-dependent PBE0 edges for the vibrating glass. The channel is two mirrored halves, whose backs are capped with hydrogen and face each other across a gap.", "check_against_measurements": {"summary": "Barriers for holes were compared with 18 photoemission values from three groups, mostly of simple oxides on GaN. A change of insulator within one group's values was 0.63 eV off, against 1.03 eV for predicting no change, but among the metal oxides alone it was hardly better than predicting no change. Barriers for electrons failed the same check (1.6 eV off, no better than no change), and oxynitrides, the interface's own dipole and the other properties are unchecked.", "properties": {"barrier for holes": {"bar": "missed, with an error in a change of 0.63 eV, where 0.5 was allowed and predicting no change gives 1.03", "least_change_taken_as_resolved": "0.65 eV"}}, "failed": {"barrier for electrons": "an error in a change of 1.63 eV, against a bar of 0.50 and 1.60 for predicting no change"}}, "known_limit": "Against 12 measured cases on GaN and SiC, ten of this method's conduction edges were within about 0.8 eV, as often high as low. MgO's was about 3 eV too low, and that of an oxide of Al and Ti 1.5 eV too high. So a change in the barrier for electrons between insulators was no better than predicting none. Where our DFT code holds a lanthanide's 4f shell in the core, it uses pslibrary's PAW files with an added f projector. That projector was set by agreement with VASP, so a repeat in VASP isn't wholly independent.", "caveats": ["The learned potential treated Pr as La. DFT has Pr with its 4f shell in the core, so the edges leave out any 4f levels.", "By our own rule, a cell is partly crystallised if its cations' strongest Bragg peak is over half a perfect crystal's. Glassy ones have 0.15 to 0.4 of it, and some lie between.", "The hybrid's gaps of these glasses can miss those of real films by about 2 eV either way. Silica's is 9.9 eV against a measured 8.9 (Afanas'ev and Stesmans, 2000), and MgO's barriers on GaN are 2.3 eV for holes and 0.1 for electrons, against a measured 1.2 and 2.8 (Supardan and colleagues, 2019)."], "quench_ps": 13.8, "partly_crystallised": false, "strongest_bragg_peak_of_the_cations": 0.368, "barriers_ev": {"electrons": 0.058, "holes": 2.053}, "r2scan_gap_at_one_k_point_ev": 1.401, "largest_force_left_ev_angstrom": 0.379, "structure_from_learned_potential": {"lattice_angstrom": [[9.228, 5.328, 0.0], [-9.228, 5.328, 0.0], [0.0, 0.0, 45.863]], "sites_fractional": [["Si", 0.0054, 0.5042, 0.5981], ["Si", 0.1745, 0.8382, 0.5984], ["Si", 0.0031, 0.0018, 0.5998], ["Si", 0.1676, 0.3373, 0.5969], ["Si", 0.3396, 0.6709, 0.5971], ["Si", 0.3347, 0.1748, 0.5976], ["Si", 0.5042, 0.5036, 0.5957], ["Si", 0.6736, 0.8364, 0.5969], ["Si", 0.5058, 0.0016, 0.5972], ["Si", 0.6653, 0.3314, 0.5972], ["Si", 0.8372, 0.6666, 0.6], ["Si", 0.8349, 0.1709, 0.5976], ["C", 0.1722, 0.6705, 0.5842], ["C", 0.3393, 0.0073, 0.585], ["C", 0.1667, 0.1687, 0.5843], ["C", 0.3358, 0.503, 0.5834], ["C", 0.5052, 0.8356, 0.5833], ["C", 0.5014, 0.3359, 0.583], ["C", 0.6727, 0.6693, 0.5842], ["C", 0.8383, 0.0038, 0.5845], ["C", 0.6684, 0.1673, 0.5832], ["C", 0.8354, 0.5007, 0.5849], ["C", 0.0034, 0.8346, 0.5855], ["C", 0.002, 0.3365, 0.5839], ["Si", 0.1673, 0.6672, 0.5428], ["Si", 0.3343, 0.0016, 0.543], ["Si", 0.1662, 0.1665, 0.5428], ["Si", 0.3334, 0.5005, 0.5423], ["Si", 0.5008, 0.8338, 0.5423], ["Si", 0.5, 0.3333, 0.5422], ["Si", 0.6683, 0.6672, 0.5427], ["Si", 0.8344, 0.0007, 0.543], ["Si", 0.6668, 0.1665, 0.5424], ["Si", 0.8338, 0.5005, 0.5432], ["Si", 0.0002, 0.8333, 0.5436], ["Si", 0.0001, 0.3338, 0.5427], ["C", 0.1667, 0.5, 0.529], ["C", 0.3333, 0.8333, 0.529], ["C", 0.1667, 1.0, 0.529], ["C", 0.3333, 0.3333, 0.529], ["C", 0.5, 0.6667, 0.529], ["C", 0.5, 0.1667, 0.529], ["C", 0.6667, 0.5, 0.529], ["C", 0.8333, 0.8333, 0.529], ["C", 0.6667, 1.0, 0.529], ["C", 0.8333, 0.3333, 0.529], ["C", 0.0, 0.6667, 0.529], ["C", 0.0, 0.1667, 0.529], ["Si", 0.1667, 0.5, 0.4877], ["Si", 0.3333, 0.8333, 0.4877], ["Si", 0.1667, 1.0, 0.4877], ["Si", 0.3333, 0.3333, 0.4877], ["Si", 0.5, 0.6667, 0.4877], ["Si", 0.5, 0.1667, 0.4877], ["Si", 0.6667, 0.5, 0.4877], ["Si", 0.8333, 0.8333, 0.4877], ["Si", 0.6667, 1.0, 0.4877], ["Si", 0.8333, 0.3333, 0.4877], ["Si", 0.0, 0.6667, 0.4877], ["Si", 0.0, 0.1667, 0.4877], ["C", 0.1667, 0.6667, 0.474], ["C", 0.3333, 0.0, 0.474], ["C", 0.1667, 0.1667, 0.474], ["C", 0.3333, 0.5, 0.474], ["C", 0.5, 0.8333, 0.474], ["C", 0.5, 0.3333, 0.474], ["C", 0.6667, 0.6667, 0.474], ["C", 0.8333, 0.0, 0.474], ["C", 0.6667, 0.1667, 0.474], ["C", 0.8333, 0.5, 0.474], ["C", 0.0, 0.8333, 0.474], ["C", 0.0, 0.3333, 0.474], ["Si", 0.1667, 0.6667, 0.4328], ["Si", 0.3333, 0.0, 0.4328], ["Si", 0.1667, 0.1667, 0.4328], ["Si", 0.3333, 0.5, 0.4328], ["Si", 0.5, 0.8333, 0.4328], ["Si", 0.5, 0.3333, 0.4328], ["Si", 0.6667, 0.6667, 0.4328], ["Si", 0.8333, 0.0, 0.4328], ["Si", 0.6667, 0.1667, 0.4328], ["Si", 0.8333, 0.5, 0.4328], ["Si", 0.0, 0.8333, 0.4328], ["Si", 0.0, 0.3333, 0.4328], ["C", 1.0, 0.5, 0.4192], ["C", 0.1667, 0.8333, 0.4192], ["C", 0.0, 0.0, 0.4192], ["C", 0.1667, 0.3333, 0.4192], ["C", 0.3333, 0.6667, 0.4192], ["C", 0.3333, 0.1667, 0.4192], ["C", 0.5, 0.5, 0.4192], ["C", 0.6667, 0.8333, 0.4192], ["C", 0.5, 1.0, 0.4192], ["C", 0.6667, 0.3333, 0.4192], ["C", 0.8333, 0.6667, 0.4192], ["C", 0.8333, 0.1667, 0.4192], ["Si", 1.0, 0.5, 0.3779], ["Si", 0.1667, 0.8333, 0.3779], ["Si", 0.0, 0.0, 0.3779], ["Si", 0.1667, 0.3333, 0.3779], ["Si", 0.3333, 0.6667, 0.3779], ["Si", 0.3333, 0.1667, 0.3779], ["Si", 0.5, 0.5, 0.3779], ["Si", 0.6667, 0.8333, 0.3779], ["Si", 0.5, 1.0, 0.3779], ["Si", 0.6667, 0.3333, 0.3779], ["Si", 0.8333, 0.6667, 0.3779], ["Si", 0.8333, 0.1667, 0.3779], ["C", 0.1667, 0.6667, 0.3642], ["C", 0.3333, 0.0, 0.3642], ["C", 0.1667, 0.1667, 0.3642], ["C", 0.3333, 0.5, 0.3642], ["C", 0.5, 0.8333, 0.3642], ["C", 0.5, 0.3333, 0.3642], ["C", 0.6667, 0.6667, 0.3642], ["C", 0.8333, 0.0, 0.3642], ["C", 0.6667, 0.1667, 0.3642], ["C", 0.8333, 0.5, 0.3642], ["C", 0.0, 0.8333, 0.3642], ["C", 0.0, 0.3333, 0.3642], ["H", 0.1667, 0.6667, 0.3408], ["H", 0.3333, 0.0, 0.3408], ["H", 0.1667, 0.1667, 0.3408], ["H", 0.3333, 0.5, 0.3408], ["H", 0.5, 0.8333, 0.3408], ["H", 0.5, 0.3333, 0.3408], ["H", 0.6667, 0.6667, 0.3408], ["H", 0.8333, 0.0, 0.3408], ["H", 0.6667, 0.1667, 0.3408], ["H", 0.8333, 0.5, 0.3408], ["H", 0.0, 0.8333, 0.3408], ["H", 0.0, 0.3333, 0.3408], ["Si", 0.0025, 0.5049, 0.9997], ["Si", 0.1645, 0.8354, 0.9982], ["Si", 0.9925, 0.9944, 0.9994], ["Si", 0.1641, 0.3351, 0.998], ["Si", 0.3335, 0.6731, 0.9992], ["Si", 0.3342, 0.1686, 0.9969], ["Si", 0.4939, 0.5039, 0.9992], ["Si", 0.6648, 0.833, 0.0046], ["Si", 0.5034, 0.0025, 0.9991], ["Si", 0.6709, 0.3327, 0.0001], ["Si", 0.8263, 0.6608, 0.9994], ["Si", 0.8326, 0.168, 0.0018], ["C", 0.1673, 0.6715, 0.0134], ["C", 0.3339, 0.0022, 0.012], ["C", 0.1646, 0.1657, 0.0115], ["C", 0.3287, 0.502, 0.0132], ["C", 0.4987, 0.8357, 0.0145], ["C", 0.5006, 0.336, 0.0118], ["C", 0.6632, 0.6647, 0.0143], ["C", 0.833, 0.0012, 0.015], ["C", 0.6658, 0.1664, 0.0146], ["C", 0.8338, 0.4998, 0.0141], ["C", 0.9958, 0.8303, 0.013], ["C", 0.0004, 0.3358, 0.0136], ["Si", 0.1668, 0.6677, 0.0545], ["Si", 0.3333, 0.0005, 0.0539], ["Si", 0.1666, 0.1665, 0.0538], ["Si", 0.332, 0.5001, 0.0544], ["Si", 0.4996, 0.8337, 0.0554], ["Si", 0.4997, 0.3335, 0.0539], ["Si", 0.666, 0.666, 0.0553], ["Si", 0.8334, 0.0, 0.0557], ["Si", 0.6661, 0.1666, 0.0552], ["Si", 0.8336, 0.5, 0.0549], ["Si", 0.9996, 0.8327, 0.0544], ["Si", 0.0007, 0.3342, 0.0547], ["C", 0.1667, 0.5, 0.0685], ["C", 0.3333, 0.8333, 0.0685], ["C", 0.1667, 1.0, 0.0685], ["C", 0.3333, 0.3333, 0.0685], ["C", 0.5, 0.6667, 0.0685], ["C", 0.5, 0.1667, 0.0685], ["C", 0.6667, 0.5, 0.0685], ["C", 0.8333, 0.8333, 0.0685], ["C", 0.6667, 1.0, 0.0685], ["C", 0.8333, 0.3333, 0.0685], ["C", 0.0, 0.6667, 0.0685], ["C", 0.0, 0.1667, 0.0685], ["Si", 0.1667, 0.5, 0.1098], ["Si", 0.3333, 0.8333, 0.1098], ["Si", 0.1667, 1.0, 0.1098], ["Si", 0.3333, 0.3333, 0.1098], ["Si", 0.5, 0.6667, 0.1098], ["Si", 0.5, 0.1667, 0.1098], ["Si", 0.6667, 0.5, 0.1098], ["Si", 0.8333, 0.8333, 0.1098], ["Si", 0.6667, 1.0, 0.1098], ["Si", 0.8333, 0.3333, 0.1098], ["Si", 0.0, 0.6667, 0.1098], ["Si", 0.0, 0.1667, 0.1098], ["C", 0.1667, 0.6667, 0.1236], ["C", 0.3333, 0.0, 0.1236], ["C", 0.1667, 0.1667, 0.1236], ["C", 0.3333, 0.5, 0.1236], ["C", 0.5, 0.8333, 0.1236], ["C", 0.5, 0.3333, 0.1236], ["C", 0.6667, 0.6667, 0.1236], ["C", 0.8333, 0.0, 0.1236], ["C", 0.6667, 0.1667, 0.1236], ["C", 0.8333, 0.5, 0.1236], ["C", 0.0, 0.8333, 0.1236], ["C", 0.0, 0.3333, 0.1236], ["Si", 0.1667, 0.6667, 0.1647], ["Si", 0.3333, 0.0, 0.1647], ["Si", 0.1667, 0.1667, 0.1647], ["Si", 0.3333, 0.5, 0.1647], ["Si", 0.5, 0.8333, 0.1647], ["Si", 0.5, 0.3333, 0.1647], ["Si", 0.6667, 0.6667, 0.1647], ["Si", 0.8333, 0.0, 0.1647], ["Si", 0.6667, 0.1667, 0.1647], ["Si", 0.8333, 0.5, 0.1647], ["Si", 0.0, 0.8333, 0.1647], ["Si", 0.0, 0.3333, 0.1647], ["C", 1.0, 0.5, 0.1783], ["C", 0.1667, 0.8333, 0.1783], ["C", 0.0, 0.0, 0.1783], ["C", 0.1667, 0.3333, 0.1783], ["C", 0.3333, 0.6667, 0.1783], ["C", 0.3333, 0.1667, 0.1783], ["C", 0.5, 0.5, 0.1783], ["C", 0.6667, 0.8333, 0.1783], ["C", 0.5, 1.0, 0.1783], ["C", 0.6667, 0.3333, 0.1783], ["C", 0.8333, 0.6667, 0.1783], ["C", 0.8333, 0.1667, 0.1783], ["Si", 1.0, 0.5, 0.2196], ["Si", 0.1667, 0.8333, 0.2196], ["Si", 0.0, 0.0, 0.2196], ["Si", 0.1667, 0.3333, 0.2196], ["Si", 0.3333, 0.6667, 0.2196], ["Si", 0.3333, 0.1667, 0.2196], ["Si", 0.5, 0.5, 0.2196], ["Si", 0.6667, 0.8333, 0.2196], ["Si", 0.5, 1.0, 0.2196], ["Si", 0.6667, 0.3333, 0.2196], ["Si", 0.8333, 0.6667, 0.2196], ["Si", 0.8333, 0.1667, 0.2196], ["C", 0.1667, 0.6667, 0.2334], ["C", 0.3333, 0.0, 0.2334], ["C", 0.1667, 0.1667, 0.2334], ["C", 0.3333, 0.5, 0.2334], ["C", 0.5, 0.8333, 0.2334], ["C", 0.5, 0.3333, 0.2334], ["C", 0.6667, 0.6667, 0.2334], ["C", 0.8333, 0.0, 0.2334], ["C", 0.6667, 0.1667, 0.2334], ["C", 0.8333, 0.5, 0.2334], ["C", 0.0, 0.8333, 0.2334], ["C", 0.0, 0.3333, 0.2334], ["H", 0.1667, 0.6667, 0.2567], ["H", 0.3333, 0.0, 0.2567], ["H", 0.1667, 0.1667, 0.2567], ["H", 0.3333, 0.5, 0.2567], ["H", 0.5, 0.8333, 0.2567], ["H", 0.5, 0.3333, 0.2567], ["H", 0.6667, 0.6667, 0.2567], ["H", 0.8333, 0.0, 0.2567], ["H", 0.6667, 0.1667, 0.2567], ["H", 0.8333, 0.5, 0.2567], ["H", 0.0, 0.8333, 0.2567], ["H", 0.0, 0.3333, 0.2567], ["Pr", 0.4007, 0.5413, 0.7369], ["O", 0.003, 0.003, 0.6356], ["O", 0.1337, 0.5344, 0.8437], ["Pr", 0.9876, 0.2225, 0.8644], ["Pr", 0.6489, 0.3716, 0.7382], ["Pr", 0.4651, 0.1333, 0.6674], ["Pr", 0.3322, 0.6975, 0.8104], ["O", 0.1943, 0.8483, 0.6334], ["O", 0.4598, 0.945, 0.793], ["O", 0.3922, 0.4779, 0.8253], ["O", 0.2317, 0.0506, 0.7887], ["O", 0.2682, 0.8455, 0.8532], ["O", 0.4669, 0.1329, 0.7526], ["O", 0.7923, 0.8064, 0.912], ["O", 0.511, 0.9852, 0.6336], ["O", 0.4816, 0.5253, 0.9002], ["Pr", 0.6485, 0.6207, 0.6726], ["Al", 0.9609, 0.7326, 0.7824], ["O", 0.0082, 0.5108, 0.9643], ["O", 0.3456, 0.6957, 0.9642], ["O", 0.1206, 0.9507, 0.8992], ["Pr", 0.3485, 0.9254, 0.9267], ["O", 0.8014, 0.6396, 0.9647], ["Pr", 0.0795, 0.595, 0.7413], ["O", 0.065, 0.1732, 0.7494], ["Al", 0.7981, 0.4908, 0.8688], ["Pr", 0.1874, 0.5324, 0.6715], ["O", 0.5552, 0.8236, 0.6858], ["Pr", 0.8266, 0.3743, 0.6681], ["O", 0.647, 0.3118, 0.6321], ["Pr", 0.6085, 0.5514, 0.8022], ["O", 0.8625, 0.9703, 0.8505], ["O", 0.5527, 0.8351, 0.8382], ["O", 0.1645, 0.1759, 0.8423], ["Pr", 0.2096, 0.0616, 0.7395], ["O", 0.6197, 0.3834, 0.6894], ["Pr", 0.0472, 0.8167, 0.6703], ["O", 0.3329, 0.2006, 0.6341], ["O", 0.8944, 0.1446, 0.91], ["Pr", 0.8822, 0.0728, 0.6701], ["O", 0.8908, 0.3517, 0.7532], ["O", 0.5706, 0.7248, 0.7741], ["Al", 0.4139, 0.0838, 0.7911], ["O", 0.4564, 0.1678, 0.8939], ["Pr", 0.5231, 0.9521, 0.7297], ["Pr", 0.2119, 0.2846, 0.7956], ["Al", 0.5185, 0.8354, 0.6492], ["O", 0.0172, 0.5092, 0.6335], ["O", 0.4419, 0.3817, 0.7659], ["Pr", 0.1273, 0.1316, 0.9301], ["O", 0.8338, 0.6615, 0.6361], ["O", 0.5181, 0.0002, 0.9637], ["O", 0.3611, 0.6843, 0.6334], ["O", 0.8106, 0.5477, 0.7776], ["Pr", 0.7157, 0.9405, 0.9395], ["O", 0.1913, 0.3166, 0.8955], ["O", 0.1738, 0.6621, 0.905], ["O", 0.782, 0.4773, 0.9074], ["O", 0.8311, 0.1792, 0.633], ["Pr", 0.9342, 0.4358, 0.8089], ["O", 0.5371, 0.8911, 0.9028], ["Pr", 0.6401, 0.7425, 0.8749], ["O", 0.6435, 0.1346, 0.6979], ["Pr", 0.5063, 0.0394, 0.8574], ["Pr", 0.8739, 0.3371, 0.9328], ["O", 0.9348, 0.2111, 0.7995], ["O", 0.1602, 0.8417, 0.9625], ["Pr", 0.0659, 0.925, 0.8477], ["Al", 0.1404, 0.6701, 0.8676], ["O", 0.8162, 0.3431, 0.855], ["O", 0.9994, 0.3126, 0.6861], ["O", 0.2718, 0.9834, 0.6979], ["Al", 0.3367, 0.3588, 0.6485], ["Pr", 0.2963, 0.537, 0.927], ["O", 0.4956, 0.4963, 0.6316], ["O", 0.0173, 0.8102, 0.7471], ["O", 0.0906, 0.6876, 0.7936], ["O", 0.6426, 0.6015, 0.7246], ["O", 0.872, 0.8152, 0.7991], ["Pr", 0.9559, 0.731, 0.9258], ["O", 0.8291, 0.1603, 0.9666], ["O", 0.3579, 0.4352, 0.6833], ["O", 0.9995, 0.5956, 0.6933], ["Pr", 0.736, 0.9486, 0.8055], ["O", 0.1822, 0.3502, 0.633], ["O", 0.6664, 0.5225, 0.852], ["Pr", 0.8002, 0.827, 0.7403], ["O", 0.4813, 0.1911, 0.8232], ["O", 0.2151, 0.5038, 0.7742], ["Al", 0.9186, 0.2028, 0.7586], ["O", 0.76, 0.0308, 0.7517], ["O", 0.1621, 0.3381, 0.9622], ["Pr", 0.5601, 0.3961, 0.9341], ["O", 0.9662, 0.6587, 0.8639], ["O", 0.685, 0.3257, 0.9646], ["O", 0.3391, 0.1743, 0.9609], ["O", 0.296, 0.6761, 0.7197], ["O", 0.4833, 0.5141, 0.964], ["Pr", 0.3954, 0.33, 0.8646], ["O", 0.867, 0.8593, 0.6925], ["O", 0.6693, 0.8351, 0.6331], ["O", 0.9643, 0.9776, 0.9641]]}, "structure_after_r2scan": {"lattice_angstrom": [[9.228, 5.328, 0.0], [-9.228, 5.328, 0.0], [0.0, 0.0, 45.863]], "sites_fractional": [["Si", 0.0027, 0.5013, 0.5987], ["Si", 0.1728, 0.8369, 0.5988], ["Si", 0.0021, 0.9995, 0.5995], ["Si", 0.1667, 0.335, 0.5968], ["Si", 0.3367, 0.6679, 0.5976], ["Si", 0.334, 0.1727, 0.5975], ["Si", 0.5026, 0.5015, 0.5959], ["Si", 0.6718, 0.8342, 0.5969], ["Si", 0.5039, 0.9994, 0.5973], ["Si", 0.6635, 0.3283, 0.5976], ["Si", 0.8351, 0.6642, 0.6002], ["Si", 0.8326, 0.168, 0.5978], ["C", 0.1699, 0.6683, 0.5847], ["C", 0.3379, 0.0052, 0.585], ["C", 0.1661, 0.1669, 0.5842], ["C", 0.3347, 0.5015, 0.5834], ["C", 0.5028, 0.8331, 0.5836], ["C", 0.5008, 0.3346, 0.5832], ["C", 0.671, 0.6675, 0.5843], ["C", 0.8367, 0.0017, 0.5845], ["C", 0.6668, 0.1649, 0.5832], ["C", 0.8336, 0.4983, 0.5852], ["C", 0.0018, 0.8324, 0.5855], ["C", 0.0007, 0.3344, 0.5842], ["Si", 0.167, 0.6667, 0.5432], ["Si", 0.3344, 0.0015, 0.5431], ["Si", 0.1661, 0.1662, 0.5429], ["Si", 0.3332, 0.5004, 0.5425], ["Si", 0.5004, 0.8333, 0.5425], ["Si", 0.5, 0.3332, 0.5424], ["Si", 0.668, 0.6668, 0.5429], ["Si", 0.8342, 0.0004, 0.5431], ["Si", 0.6665, 0.1661, 0.5426], ["Si", 0.8335, 0.4999, 0.5435], ["Si", 0.9999, 0.8327, 0.5437], ["Si", 0.9999, 0.3335, 0.5429], ["C", 0.1667, 0.5, 0.529], ["C", 0.3333, 0.8333, 0.529], ["C", 0.1667, 1.0, 0.529], ["C", 0.3333, 0.3333, 0.529], ["C", 0.5, 0.6667, 0.529], ["C", 0.5, 0.1667, 0.529], ["C", 0.6667, 0.5, 0.529], ["C", 0.8333, 0.8333, 0.529], ["C", 0.6667, 1.0, 0.529], ["C", 0.8333, 0.3333, 0.529], ["C", 0.0, 0.6667, 0.529], ["C", 0.0, 0.1667, 0.529], ["Si", 0.1667, 0.5, 0.4877], ["Si", 0.3333, 0.8333, 0.4877], ["Si", 0.1667, 1.0, 0.4877], ["Si", 0.3333, 0.3333, 0.4877], ["Si", 0.5, 0.6667, 0.4877], ["Si", 0.5, 0.1667, 0.4877], ["Si", 0.6667, 0.5, 0.4877], ["Si", 0.8333, 0.8333, 0.4877], ["Si", 0.6667, 1.0, 0.4877], ["Si", 0.8333, 0.3333, 0.4877], ["Si", 0.0, 0.6667, 0.4877], ["Si", 0.0, 0.1667, 0.4877], ["C", 0.1667, 0.6667, 0.474], ["C", 0.3333, 0.0, 0.474], ["C", 0.1667, 0.1667, 0.474], ["C", 0.3333, 0.5, 0.474], ["C", 0.5, 0.8333, 0.474], ["C", 0.5, 0.3333, 0.474], ["C", 0.6667, 0.6667, 0.474], ["C", 0.8333, 0.0, 0.474], ["C", 0.6667, 0.1667, 0.474], ["C", 0.8333, 0.5, 0.474], ["C", 0.0, 0.8333, 0.474], ["C", 0.0, 0.3333, 0.474], ["Si", 0.1667, 0.6667, 0.4328], ["Si", 0.3333, 0.0, 0.4328], ["Si", 0.1667, 0.1667, 0.4328], ["Si", 0.3333, 0.5, 0.4328], ["Si", 0.5, 0.8333, 0.4328], ["Si", 0.5, 0.3333, 0.4328], ["Si", 0.6667, 0.6667, 0.4328], ["Si", 0.8333, 0.0, 0.4328], ["Si", 0.6667, 0.1667, 0.4328], ["Si", 0.8333, 0.5, 0.4328], ["Si", 0.0, 0.8333, 0.4328], ["Si", 0.0, 0.3333, 0.4328], ["C", 1.0, 0.5, 0.4192], ["C", 0.1667, 0.8333, 0.4192], ["C", 0.0, 0.0, 0.4192], ["C", 0.1667, 0.3333, 0.4192], ["C", 0.3333, 0.6667, 0.4192], ["C", 0.3333, 0.1667, 0.4192], ["C", 0.5, 0.5, 0.4192], ["C", 0.6667, 0.8333, 0.4192], ["C", 0.5, 1.0, 0.4192], ["C", 0.6667, 0.3333, 0.4192], ["C", 0.8333, 0.6667, 0.4192], ["C", 0.8333, 0.1667, 0.4192], ["Si", 1.0, 0.5, 0.3779], ["Si", 0.1667, 0.8333, 0.3779], ["Si", 0.0, 0.0, 0.3779], ["Si", 0.1667, 0.3333, 0.3779], ["Si", 0.3333, 0.6667, 0.3779], ["Si", 0.3333, 0.1667, 0.3779], ["Si", 0.5, 0.5, 0.3779], ["Si", 0.6667, 0.8333, 0.3779], ["Si", 0.5, 1.0, 0.3779], ["Si", 0.6667, 0.3333, 0.3779], ["Si", 0.8333, 0.6667, 0.3779], ["Si", 0.8333, 0.1667, 0.3779], ["C", 0.1667, 0.6667, 0.3642], ["C", 0.3333, 0.0, 0.3642], ["C", 0.1667, 0.1667, 0.3642], ["C", 0.3333, 0.5, 0.3642], ["C", 0.5, 0.8333, 0.3642], ["C", 0.5, 0.3333, 0.3642], ["C", 0.6667, 0.6667, 0.3642], ["C", 0.8333, 0.0, 0.3642], ["C", 0.6667, 0.1667, 0.3642], ["C", 0.8333, 0.5, 0.3642], ["C", 0.0, 0.8333, 0.3642], ["C", 0.0, 0.3333, 0.3642], ["H", 0.1667, 0.6667, 0.3408], ["H", 0.3333, 0.0, 0.3408], ["H", 0.1667, 0.1667, 0.3408], ["H", 0.3333, 0.5, 0.3408], ["H", 0.5, 0.8333, 0.3408], ["H", 0.5, 0.3333, 0.3408], ["H", 0.6667, 0.6667, 0.3408], ["H", 0.8333, 0.0, 0.3408], ["H", 0.6667, 0.1667, 0.3408], ["H", 0.8333, 0.5, 0.3408], ["H", 0.0, 0.8333, 0.3408], ["H", 0.0, 0.3333, 0.3408], ["Si", 0.0012, 0.5023, 0.9995], ["Si", 0.161, 0.8324, 0.9984], ["Si", 0.9923, 0.993, 0.9988], ["Si", 0.162, 0.3302, 0.998], ["Si", 0.3292, 0.6683, 0.9989], ["Si", 0.3345, 0.1669, 0.9977], ["Si", 0.4917, 0.4997, 0.9986], ["Si", 0.6633, 0.8302, 0.0095], ["Si", 0.5026, 0.0013, 0.9983], ["Si", 0.6704, 0.3323, 0.9998], ["Si", 0.8278, 0.6603, 0.9993], ["Si", 0.8314, 0.1683, 0.0008], ["C", 0.1658, 0.6694, 0.0134], ["C", 0.333, 0.9994, 0.0118], ["C", 0.1636, 0.163, 0.0117], ["C", 0.3276, 0.4996, 0.0128], ["C", 0.497, 0.8328, 0.0138], ["C", 0.5004, 0.3348, 0.012], ["C", 0.662, 0.6625, 0.0139], ["C", 0.8311, 0.9996, 0.0142], ["C", 0.6645, 0.1648, 0.0142], ["C", 0.8333, 0.4989, 0.014], ["C", 0.9947, 0.8298, 0.0131], ["C", 0.9992, 0.3332, 0.0135], ["Si", 0.1661, 0.6668, 0.0544], ["Si", 0.3335, 0.0004, 0.0538], ["Si", 0.1665, 0.1657, 0.0538], ["Si", 0.3312, 0.4992, 0.0542], ["Si", 0.4985, 0.8331, 0.0558], ["Si", 0.4996, 0.3332, 0.0539], ["Si", 0.6658, 0.6649, 0.0558], ["Si", 0.8338, 0.0006, 0.056], ["Si", 0.6659, 0.1668, 0.0548], ["Si", 0.834, 0.4998, 0.0546], ["Si", 0.9997, 0.8325, 0.0543], ["Si", 0.0002, 0.334, 0.0545], ["C", 0.1667, 0.5, 0.0685], ["C", 0.3333, 0.8333, 0.0685], ["C", 0.1667, 1.0, 0.0685], ["C", 0.3333, 0.3333, 0.0685], ["C", 0.5, 0.6667, 0.0685], ["C", 0.5, 0.1667, 0.0685], ["C", 0.6667, 0.5, 0.0685], ["C", 0.8333, 0.8333, 0.0685], ["C", 0.6667, 1.0, 0.0685], ["C", 0.8333, 0.3333, 0.0685], ["C", 0.0, 0.6667, 0.0685], ["C", 0.0, 0.1667, 0.0685], ["Si", 0.1667, 0.5, 0.1098], ["Si", 0.3333, 0.8333, 0.1098], ["Si", 0.1667, 1.0, 0.1098], ["Si", 0.3333, 0.3333, 0.1098], ["Si", 0.5, 0.6667, 0.1098], ["Si", 0.5, 0.1667, 0.1098], ["Si", 0.6667, 0.5, 0.1098], ["Si", 0.8333, 0.8333, 0.1098], ["Si", 0.6667, 1.0, 0.1098], ["Si", 0.8333, 0.3333, 0.1098], ["Si", 0.0, 0.6667, 0.1098], ["Si", 0.0, 0.1667, 0.1098], ["C", 0.1667, 0.6667, 0.1236], ["C", 0.3333, 0.0, 0.1236], ["C", 0.1667, 0.1667, 0.1236], ["C", 0.3333, 0.5, 0.1236], ["C", 0.5, 0.8333, 0.1236], ["C", 0.5, 0.3333, 0.1236], ["C", 0.6667, 0.6667, 0.1236], ["C", 0.8333, 0.0, 0.1236], ["C", 0.6667, 0.1667, 0.1236], ["C", 0.8333, 0.5, 0.1236], ["C", 0.0, 0.8333, 0.1236], ["C", 0.0, 0.3333, 0.1236], ["Si", 0.1667, 0.6667, 0.1647], ["Si", 0.3333, 0.0, 0.1647], ["Si", 0.1667, 0.1667, 0.1647], ["Si", 0.3333, 0.5, 0.1647], ["Si", 0.5, 0.8333, 0.1647], ["Si", 0.5, 0.3333, 0.1647], ["Si", 0.6667, 0.6667, 0.1647], ["Si", 0.8333, 0.0, 0.1647], ["Si", 0.6667, 0.1667, 0.1647], ["Si", 0.8333, 0.5, 0.1647], ["Si", 0.0, 0.8333, 0.1647], ["Si", 0.0, 0.3333, 0.1647], ["C", 1.0, 0.5, 0.1783], ["C", 0.1667, 0.8333, 0.1783], ["C", 0.0, 0.0, 0.1783], ["C", 0.1667, 0.3333, 0.1783], ["C", 0.3333, 0.6667, 0.1783], ["C", 0.3333, 0.1667, 0.1783], ["C", 0.5, 0.5, 0.1783], ["C", 0.6667, 0.8333, 0.1783], ["C", 0.5, 1.0, 0.1783], ["C", 0.6667, 0.3333, 0.1783], ["C", 0.8333, 0.6667, 0.1783], ["C", 0.8333, 0.1667, 0.1783], ["Si", 1.0, 0.5, 0.2196], ["Si", 0.1667, 0.8333, 0.2196], ["Si", 0.0, 0.0, 0.2196], ["Si", 0.1667, 0.3333, 0.2196], ["Si", 0.3333, 0.6667, 0.2196], ["Si", 0.3333, 0.1667, 0.2196], ["Si", 0.5, 0.5, 0.2196], ["Si", 0.6667, 0.8333, 0.2196], ["Si", 0.5, 1.0, 0.2196], ["Si", 0.6667, 0.3333, 0.2196], ["Si", 0.8333, 0.6667, 0.2196], ["Si", 0.8333, 0.1667, 0.2196], ["C", 0.1667, 0.6667, 0.2334], ["C", 0.3333, 0.0, 0.2334], ["C", 0.1667, 0.1667, 0.2334], ["C", 0.3333, 0.5, 0.2334], ["C", 0.5, 0.8333, 0.2334], ["C", 0.5, 0.3333, 0.2334], ["C", 0.6667, 0.6667, 0.2334], ["C", 0.8333, 0.0, 0.2334], ["C", 0.6667, 0.1667, 0.2334], ["C", 0.8333, 0.5, 0.2334], ["C", 0.0, 0.8333, 0.2334], ["C", 0.0, 0.3333, 0.2334], ["H", 0.1667, 0.6667, 0.2567], ["H", 0.3333, 0.0, 0.2567], ["H", 0.1667, 0.1667, 0.2567], ["H", 0.3333, 0.5, 0.2567], ["H", 0.5, 0.8333, 0.2567], ["H", 0.5, 0.3333, 0.2567], ["H", 0.6667, 0.6667, 0.2567], ["H", 0.8333, 0.0, 0.2567], ["H", 0.6667, 0.1667, 0.2567], ["H", 0.8333, 0.5, 0.2567], ["H", 0.0, 0.8333, 0.2567], ["H", 0.0, 0.3333, 0.2567], ["Pr", 0.3938, 0.5191, 0.7363], ["O", 0.0016, 0.9987, 0.6352], ["O", 0.1118, 0.4984, 0.8447], ["Pr", 0.9749, 0.2029, 0.8634], ["Pr", 0.6347, 0.3322, 0.7368], ["Pr", 0.4549, 0.1221, 0.6673], ["Pr", 0.3149, 0.6638, 0.8104], ["O", 0.1929, 0.8494, 0.6337], ["O", 0.3768, 0.8546, 0.7775], ["O", 0.3761, 0.4626, 0.8244], ["O", 0.2255, 0.024, 0.7938], ["O", 0.2594, 0.8157, 0.854], ["O", 0.447, 0.1037, 0.7524], ["O", 0.7935, 0.8078, 0.9114], ["O", 0.507, 0.9814, 0.634], ["O", 0.4706, 0.5146, 0.9008], ["Pr", 0.6444, 0.6079, 0.6729], ["Al", 0.9347, 0.6897, 0.7824], ["O", 0.0097, 0.5087, 0.9642], ["O", 0.3375, 0.69, 0.9635], ["O", 0.1282, 0.9276, 0.9003], ["Pr", 0.3285, 0.8666, 0.9291], ["O", 0.8021, 0.6426, 0.9648], ["Pr", 0.0796, 0.5754, 0.7423], ["O", 0.0468, 0.1332, 0.7509], ["Al", 0.7838, 0.4771, 0.8679], ["Pr", 0.1768, 0.5129, 0.6714], ["O", 0.5625, 0.8315, 0.6854], ["Pr", 0.8191, 0.3545, 0.6682], ["O", 0.6427, 0.304, 0.6324], ["Pr", 0.5928, 0.5318, 0.8], ["O", 0.8603, 0.9444, 0.8499], ["O", 0.5434, 0.8298, 0.8375], ["O", 0.1598, 0.1599, 0.8432], ["Pr", 0.1922, 0.0243, 0.7421], ["O", 0.6157, 0.3772, 0.688], ["Pr", 0.0391, 0.7935, 0.6706], ["O", 0.3328, 0.1976, 0.6341], ["O", 0.8301, 0.1325, 0.9042], ["Pr", 0.871, 0.0477, 0.6683], ["O", 0.8835, 0.327, 0.7534], ["O", 0.5591, 0.7036, 0.7748], ["Al", 0.3938, 0.0236, 0.7886], ["O", 0.448, 0.1823, 0.8936], ["Pr", 0.5047, 0.9241, 0.7299], ["Pr", 0.2015, 0.2626, 0.7953], ["Al", 0.5148, 0.8304, 0.649], ["O", 0.0101, 0.5035, 0.6343], ["O", 0.4222, 0.3525, 0.7663], ["Pr", 0.1467, 0.1098, 0.9308], ["O", 0.8304, 0.6582, 0.6364], ["O", 0.515, 0.9903, 0.963], ["O", 0.3562, 0.6786, 0.6342], ["O", 0.7841, 0.5058, 0.7782], ["Pr", 0.7203, 0.9479, 0.937], ["O", 0.1687, 0.2893, 0.8983], ["O", 0.1555, 0.6241, 0.9055], ["O", 0.7722, 0.4689, 0.907], ["O", 0.8243, 0.1713, 0.6332], ["Pr", 0.9058, 0.3979, 0.8079], ["O", 0.5211, 0.8511, 0.904], ["Pr", 0.6318, 0.733, 0.8748], ["O", 0.6258, 0.1383, 0.7022], ["Pr", 0.5005, 0.0206, 0.8615], ["Pr", 0.869, 0.3376, 0.932], ["O", 0.9239, 0.1835, 0.8002], ["O", 0.1507, 0.8358, 0.9627], ["Pr", 0.0704, 0.9091, 0.8457], ["Al", 0.1241, 0.6403, 0.8675], ["O", 0.7984, 0.3279, 0.8545], ["O", 0.9885, 0.2863, 0.6855], ["O", 0.2543, 0.9733, 0.6973], ["Al", 0.336, 0.3544, 0.6485], ["Pr", 0.2872, 0.5113, 0.9284], ["O", 0.493, 0.4943, 0.6318], ["O", 0.0026, 0.7751, 0.7481], ["O", 0.0614, 0.6447, 0.7952], ["O", 0.6335, 0.5868, 0.7251], ["O", 0.8494, 0.7794, 0.7976], ["Pr", 0.9439, 0.7177, 0.9242], ["O", 0.8299, 0.1603, 0.9657], ["O", 0.3548, 0.428, 0.6836], ["O", 0.9953, 0.5729, 0.6936], ["Pr", 0.7319, 0.9239, 0.8057], ["O", 0.1827, 0.3472, 0.6329], ["O", 0.6496, 0.5075, 0.8515], ["Pr", 0.7939, 0.8095, 0.7403], ["O", 0.5169, 0.1118, 0.8171], ["O", 0.2026, 0.4749, 0.7734], ["Al", 0.9058, 0.1745, 0.7589], ["O", 0.7441, 0.004, 0.753], ["O", 0.1595, 0.3248, 0.9623], ["Pr", 0.5505, 0.3778, 0.9329], ["O", 0.9563, 0.6436, 0.8647], ["O", 0.6843, 0.325, 0.9643], ["O", 0.3429, 0.1741, 0.9616], ["O", 0.2901, 0.6521, 0.7172], ["O", 0.4801, 0.5061, 0.9634], ["Pr", 0.3778, 0.3309, 0.8661], ["O", 0.8624, 0.8405, 0.6924], ["O", 0.667, 0.8326, 0.6331], ["O", 0.9636, 0.9788, 0.9635]]}, "definitions": "The barrier for holes is the channel's valence edge less the insulator's, and that for electrons is the insulator's conduction edge less the channel's. By our own rule, the glass's valence edge passes over one filled level for every 20 anions, which in oxides usually puts it 0.2 to 0.7 eV under the highest, and with nitrogen can put it further. Its conduction edge passes over up to as many empty levels that are spread over fewer than ten atoms.", "run_times": ["r²SCAN and HSE06 on the channel's crystal in our DFT code (8 atoms): 8 s on 16 vCPUs (Intel Xeon).", "melt, quench and vibrations of the glass with PET-MAD, 6 runs (100 atoms): 2,205 to 2,374 s each on 4 vCPUs (AMD EPYC).", "r²SCAN relaxation of the glass in our DFT code, 6 runs (100 atoms): 181 to 1,459 s each on 16 vCPUs (AMD EPYC, Intel Xeon).", "levels of the glass in our DFT code, once with HSE06 and twice with dielectric-dependent PBE0, 6 runs (100 atoms): 278 to 537 s each on 16 vCPUs (AMD EPYC, Intel Xeon).", "melt and quench of the insulator on the channel with PET-MAD, 10 runs (270 atoms): 1,106 to 2,101 s each on 16 vCPUs (AMD EPYC).", "r²SCAN relaxation of the stack in our DFT code, 10 runs (366 atoms): 326 to 868 s each on 16 vCPUs (Intel Xeon)."]}